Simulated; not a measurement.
{"series": "Single impacts of an atom at 25 eV on bare Si₀.₅Ge₀.₅(100), with buckled dimers (p(2×2)), along the normal, aimed at point 1 of an evenly scattered sequence", "what_changes": "the projectile", "about": "These values are gathered from the members' own records, and the series may have further members that aren't given here. A pair of members is compared in the methods that have both. The methods disagree on it if two put it in opposite orders, each by more than any stated margin, and it's otherwise too close to tell if one is within that margin. Signs are counted likewise. A percentage is null where the mean size is within the margin. Agreement between methods doesn't show that they're right.", "quantities": [{"quantity": "the greatest kinetic energy of any of the slab's atoms, in eV", "methods_and_checks": ["Each value is from one trajectory of a neutral atom into a slab at rest, by Born–Oppenheimer dynamics in VASP in the functional that is named. It hasn't been checked against measurements."], "members": [{"member": "H", "note": "Its own record lists a doubt.", "r²SCAN": 0.26}, {"member": "Ar", "r²SCAN": 12.46}]}, {"quantity": "the potential energy at the step with the greatest force on the projectile, in eV", "methods_and_checks": ["Single points in VASP on structures from one r²SCAN trajectory for each member, counted from the slab at rest and the projectile far away. All the methods share those structures, and what an impact leaves is partly chance, so their agreement doesn't make a jump between members a trend. No such energy has been checked against a measurement."], "members": [{"member": "H", "note": "Its own record lists a doubt.", "r²SCAN": 7.13, "r²SCAN+rVV10": 7.11, "PBEsol": 7.01, "RPBE": 7.38}, {"member": "Ar", "r²SCAN": 11.71, "r²SCAN+rVV10": 11.56, "PBEsol": 11.09, "RPBE": 12.14}], "agreement": {"margin": 0.2, "all methods": {"on_each_member's_sign": {"agree": 2, "disagree": 0}, "on_each_pair's_order": {"agree": 1, "disagree": 0}}, "r²SCAN+rVV10 against r²SCAN": {"on_each_member's_sign": {"agree": 2, "disagree": 0}, "on_each_pair's_order": {"agree": 1, "disagree": 0}, "mean_difference": -0.085, "mean_absolute_difference_as_percent_of_the_mean_size": 0.9, "mean_absolute_difference_in_changes_between_members_as_percent_of_their_mean_size": 2.8}, "PBEsol against r²SCAN": {"on_each_member's_sign": {"agree": 2, "disagree": 0}, "on_each_pair's_order": {"agree": 1, "disagree": 0}, "mean_difference": -0.37, "mean_absolute_difference_as_percent_of_the_mean_size": 3.9, "mean_absolute_difference_in_changes_between_members_as_percent_of_their_mean_size": 10.9}, "RPBE against r²SCAN": {"on_each_member's_sign": {"agree": 2, "disagree": 0}, "on_each_pair's_order": {"agree": 1, "disagree": 0}, "mean_difference": 0.34, "mean_absolute_difference_as_percent_of_the_mean_size": 3.6, "mean_absolute_difference_in_changes_between_members_as_percent_of_their_mean_size": 3.9}}}]}